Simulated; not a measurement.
{"material": "amorphous SiO₂/largely crystalline HfO₂ with an oxide layer of 50% Gd and 50% P", "family": "dipole layers between amorphous silica and largely crystalline hafnia", "design": {"dopant": "P", "codopant": "Gd", "share": 50}, "added_cations_1e14_per_cm2": {"Gd": 3.63, "P": 3.63}, "method": "Learned potentials made this structure. NEP89 quenched the two films, and PET-MAD relaxed them, and then, with every mass set to 25 u, melted the middle of the stack at 5000 K, held it at 3200 K for 4.5 ps, cooled it to 1400 K in 9 ps and then to 100 K, and relaxed it. r²SCAN in VASP at 420 eV (PAW, Γ point, dipole correction) then relaxed it for up to 12 steps, towards 0.12 eV/Å. Atoms tagged 0 stayed where the potentials put them, and those tagged 2 moved as one body. A threshold shift is the vacuum step of a blank, which is the same stack with a layer of HfO₂, less this stack's. The learned potential is poor for open 4f shells, so it melted Y in place of Gd, and only the DFT relaxation tells the two apart. There Gd is trivalent, with its 4f electrons held in the core, so their levels are left out of the gap. In trials with P alone, no chain of bonds joined the silica to the hafnia in 3 of 16 cells. The shift of such a cell is that of two separate faces with the oxide between them, and not of a bonded gate stack. Our DFT code has no PAW file of Eu, Gd or Yb with 4f in the core, so VASP calculated these cells. The undoped ones are our DFT code's.", "check_against_measurements": "This method missed its check: for six elements, differences between mean shifts were 0.32 V off, where 0.25 was allowed and predicting no change gives 0.44. That supports a large change's direction, and not its size. The other quantities are unchecked. Measured with Gd alone, in other stacks: about −0.35 V from a cap of unknown dose, though +0.11 V without the gate's silicon overlayer (Caraveo-Frescas et al., Applied Physics Letters, 2012). No measured shift was compared for P.", "limits": "There is no silicon channel, gate metal or fixed charge, and the layer was put at the interface by hand. The potentials have no explicit long-range electrostatics. PET-MAD's energies favour large dipoles more than r²SCAN's do, so it probably exaggerates differences between layers. The slab's free faces can set its gap. The melt's height is fixed by an assumed volume for each oxide, which the added thickness mostly repeats.", "note": "This is one small glass. Its step scatters from glass to glass by 0.6 to 1.2 V, depending on the layer, so only the mean of many is a prediction. A state's shares are of its weight inside VASP's PAW spheres, and another division would give other shares.", "zero_of_the_shifts": "The blank only adds HfO₂ to HfO₂, which should shift nothing, yet its vacuum step lies 0.26 ± 0.05 V from that of the stack with no layer, for an unknown cause. So the zero of these shifts is unsure by about that much, and those from the blank were mostly more negative than the measured ones.", "threshold_shift_of_all_cells_V": {"mean": -0.364, "standard_error": 0.089, "cells": 127, "mean_from_the_stack_with_no_layer": -0.092}, "r2SCAN": {"vacuum_step_hafnia_less_silica_eV": -1.333, "slab_gap_eV": 4.467, "highest_filled_state_shares": {"O": 0.92, "Si": 0.0, "Hf": 0.07, "P": 0.0, "Gd": 0.01}, "lowest_empty_state_shares": {"O": 0.15, "Si": 0.0, "Hf": 0.85, "P": 0.0, "Gd": 0.0}, "threshold_shift_V": -0.67, "largest_force_left_eV_per_angstrom": 0.064, "dopants": {"Gd": {"effective_coordination_number": 5.62, "oxygen_bond_angstrom": 2.331, "share_of_its_oxygens_on_Si": 0.18, "share_of_its_oxygens_on_Hf": 0.45}, "P": {"effective_coordination_number": 3.93, "oxygen_bond_angstrom": 1.538, "share_of_its_oxygens_on_Si": 0.06, "share_of_its_oxygens_on_Hf": 0.44}}, "Si_O_Si_bridges": 46, "oxygens_on_one_Si": 4, "O_O_bonds": 0}, "structure_from_the_learned_potentials": {"cell_angstrom": [10.5, 10.5, 31.0], "elements": "O O Si O Si Si Si O O O O Si O O O O O O O Si O Si O Si O Si Si O O Si O Si O O O O O Si O O Si O Si Si O O Si O O O O Si Si O O O Si O Si O O O O O O O O Si O Si Si O Hf O O Hf O Hf O O Hf O Hf O O O O O Hf Hf O O Hf O O O O Hf O O Hf O O O O O O O Hf Hf O O O O Hf O Hf O Hf Hf O O Hf Hf Hf O O Hf O O Hf O Hf O O O O Hf O Hf O O O O O P P O P O O O O Gd O O O O Gd O O P O Gd O O Gd O", "tags": "011100011011011010010101011011011011110001000101111110110001100010011101221111111222212112211211212112111122122121222221122211212222211122112121111111111111111111111111", "positions_angstrom": [[1.367, 3.552, 9.453], [3.109, 5.202, 10.874], [6.849, 4.884, 9.962], [4.682, 3.808, 12.469], [2.68, 0.043, 7.658], [1.785, 3.06, 7.957], [7.221, 2.867, 6.342], [4.638, 9.284, 13.328], [8.765, 7.724, 10.962], [1.906, 1.447, 7.89], [6.813, 9.308, 11.907], [3.804, 8.009, 12.705], [5.672, 4.278, 9.045], [0.667, 1.088, 16.191], [4.39, 6.506, 12.844], [3.459, 10.0, 9.004], [1.033, 9.571, 12.169], [0.466, 3.497, 7.032], [2.461, 7.602, 8.984], [0.23, 10.259, 10.973], [6.526, 1.433, 5.941], [0.934, 8.525, 13.373], [8.234, 2.994, 7.694], [8.015, 9.219, 10.825], [9.153, 5.465, 6.964], [4.504, 5.268, 11.779], [7.906, 0.353, 15.243], [6.089, 9.77, 7.175], [9.129, 10.306, 11.216], [5.909, 10.219, 12.877], [8.081, 5.749, 9.282], [9.691, 6.54, 11.752], [0.678, 1.306, 10.966], [5.876, 3.805, 6.555], [9.18, 0.754, 14.398], [0.401, 5.773, 10.875], [5.881, 5.71, 10.997], [0.507, 2.298, 12.26], [10.291, 7.312, 8.277], [7.688, 7.738, 7.752], [4.943, 3.433, 7.865], [8.016, 7.866, 17.899], [8.811, 6.591, 8.085], [9.366, 3.856, 6.812], [3.839, 0.305, 6.51], [3.716, 8.376, 11.131], [5.399, 0.698, 6.907], [1.428, 3.602, 12.036], [9.484, 2.814, 12.394], [9.919, 6.242, 16.505], [2.418, 7.925, 13.524], [1.585, 4.583, 10.752], [8.224, 3.8, 12.254], [5.242, 8.067, 8.965], [7.576, 3.687, 10.77], [7.085, 3.304, 13.314], [3.756, 8.474, 9.536], [8.5, 3.417, 5.422], [6.584, 8.789, 8.342], [4.941, 2.183, 14.638], [0.559, 9.443, 14.664], [1.533, 9.385, 7.361], [3.312, 3.668, 7.655], [7.314, 9.8, 9.391], [6.607, 10.402, 14.353], [0.505, 9.265, 9.754], [5.182, 1.82, 8.097], [0.28, 0.584, 14.751], [5.629, 1.223, 12.342], [5.554, 2.653, 13.243], [1.046, 8.33, 8.54], [10.384, 7.345, 12.995], [8.443, 9.646, 24.043], [4.945, 0.582, 25.571], [1.558, 9.283, 21.844], [1.342, 0.138, 20.374], [1.42, 1.53, 21.877], [1.287, 5.216, 20.075], [8.551, 1.628, 21.7], [4.825, 9.372, 21.753], [10.309, 2.742, 21.485], [10.191, 5.514, 23.762], [1.439, 4.395, 24.047], [3.193, 0.258, 23.759], [3.192, 5.506, 23.753], [10.267, 1.362, 19.78], [10.193, 0.263, 23.751], [7.264, 1.419, 16.259], [8.383, 5.443, 20.249], [6.693, 6.982, 25.144], [1.441, 0.58, 25.572], [10.152, 6.653, 19.697], [5.118, 0.242, 20.091], [1.438, 3.022, 25.522], [5.086, 1.603, 21.542], [1.545, 10.124, 18.349], [4.938, 3.024, 25.526], [5.068, 5.337, 20.304], [3.191, 2.98, 23.565], [8.474, 9.386, 21.933], [6.816, 2.736, 21.465], [8.44, 5.834, 25.578], [9.964, 4.152, 20.156], [1.495, 4.176, 21.946], [6.745, 9.452, 20.078], [4.951, 1.534, 18.122], [10.192, 8.237, 23.565], [6.692, 8.235, 23.561], [6.658, 8.013, 21.464], [10.193, 6.984, 25.15], [4.942, 5.832, 25.567], [4.922, 6.824, 21.758], [10.193, 2.987, 23.564], [8.306, 4.202, 21.964], [3.193, 6.979, 25.14], [3.192, 8.231, 23.556], [10.194, 1.73, 25.145], [6.694, 0.263, 23.754], [6.693, 1.728, 25.149], [3.12, 2.665, 21.345], [6.816, 4.047, 19.89], [8.444, 0.58, 25.571], [1.442, 9.645, 24.043], [3.193, 1.729, 25.15], [10.2, 7.903, 21.489], [4.916, 4.114, 21.885], [8.442, 8.276, 25.517], [3.206, 7.813, 21.4], [4.942, 8.274, 25.515], [8.444, 3.022, 25.519], [4.942, 4.391, 24.046], [6.693, 5.51, 23.755], [8.443, 4.397, 24.049], [4.219, 3.496, 19.505], [6.962, 1.458, 19.731], [8.45, 6.891, 21.683], [1.444, 8.274, 25.516], [4.944, 9.645, 24.043], [3.22, 6.07, 19.96], [8.5, 0.115, 20.276], [1.444, 5.833, 25.573], [3.169, 0.947, 20.127], [6.687, 2.984, 23.568], [1.412, 6.793, 21.545], [1.951, 7.762, 17.804], [7.626, 9.248, 17.454], [2.68, 9.068, 18.074], [9.612, 3.528, 16.663], [4.347, 2.989, 18.041], [0.694, 4.774, 18.014], [8.261, 9.417, 15.996], [8.518, 4.991, 18.164], [8.732, 5.371, 12.372], [7.385, 2.956, 17.848], [5.432, 3.859, 17.402], [8.556, 10.251, 18.211], [6.616, 6.58, 19.954], [1.799, 3.202, 19.803], [0.952, 2.45, 17.793], [3.56, 9.59, 16.975], [10.193, 9.258, 20.006], [9.817, 4.949, 17.267], [6.166, 9.614, 17.393], [10.249, 8.081, 17.894], [0.972, 1.485, 13.581], [3.447, 8.939, 19.484], [4.99, 0.565, 16.063], [3.059, 2.894, 17.264]]}, "structure_after_r2SCAN": {"cell_angstrom": [10.5, 10.5, 31.0], "elements": "O O Si O Si Si Si O O O O Si O O O O O O O Si O Si O Si O Si Si O O Si O Si O O O O O Si O O Si O Si Si O O Si O O O O Si Si O O O Si O Si O O O O O O O O Si O Si Si O Hf O O Hf O Hf O O Hf O Hf O O O O O Hf Hf O O Hf O O O O Hf O O Hf O O O O O O O Hf Hf O O O O Hf O Hf O Hf Hf O O Hf Hf Hf O O Hf O O Hf O Hf O O O O Hf O Hf O O O O O P P O P O O O O Gd O O O O Gd O O P O Gd O O Gd O", "tags": "011100011011011010010101011011011011110001000101111110110001100010011101221111111222212112211211212112111122122121222221122211212222211122112121111111111111111111111111", "positions_angstrom": [[1.367, 3.552, 9.453], [3.111, 5.228, 10.854], [6.844, 4.899, 9.961], [4.708, 3.828, 12.416], [2.68, 0.043, 7.658], [1.785, 3.06, 7.957], [7.221, 2.867, 6.342], [4.672, 9.299, 13.33], [8.766, 7.734, 10.957], [1.906, 1.447, 7.89], [6.851, 9.345, 11.941], [3.816, 8.039, 12.712], [5.672, 4.278, 9.045], [0.722, 1.158, 16.22], [4.383, 6.525, 12.831], [3.459, 10.0, 9.004], [1.066, 9.606, 12.157], [0.466, 3.497, 7.032], [2.461, 7.602, 8.984], [0.249, 10.278, 10.964], [6.526, 1.433, 5.941], [0.947, 8.582, 13.378], [8.234, 2.994, 7.694], [8.024, 9.236, 10.831], [9.153, 5.465, 6.964], [4.505, 5.296, 11.759], [7.915, 0.468, 15.287], [6.089, 9.77, 7.175], [9.151, 10.315, 11.214], [5.944, 10.244, 12.92], [8.081, 5.749, 9.282], [9.704, 6.57, 11.756], [0.698, 1.326, 10.954], [5.876, 3.805, 6.555], [9.199, 0.865, 14.452], [0.41, 5.797, 10.869], [5.878, 5.75, 10.972], [0.525, 2.32, 12.248], [10.291, 7.312, 8.277], [7.688, 7.738, 7.752], [4.943, 3.433, 7.865], [8.085, 8.131, 18.099], [8.811, 6.591, 8.085], [9.366, 3.856, 6.812], [3.839, 0.305, 6.51], [3.715, 8.395, 11.132], [5.399, 0.698, 6.907], [1.444, 3.627, 12.027], [9.499, 2.831, 12.368], [9.965, 6.342, 16.666], [2.434, 7.984, 13.546], [1.59, 4.604, 10.742], [8.244, 3.824, 12.25], [5.242, 8.067, 8.965], [7.576, 3.711, 10.774], [7.103, 3.34, 13.312], [3.756, 8.474, 9.536], [8.5, 3.417, 5.422], [6.584, 8.789, 8.342], [4.934, 2.267, 14.622], [0.555, 9.515, 14.656], [1.533, 9.385, 7.361], [3.312, 3.668, 7.655], [7.314, 9.8, 9.391], [6.639, 10.44, 14.403], [0.505, 9.265, 9.754], [5.182, 1.82, 8.097], [0.3, 0.66, 14.78], [5.663, 1.244, 12.369], [5.572, 2.695, 13.226], [1.046, 8.33, 8.54], [10.399, 7.397, 12.988], [8.48, 9.774, 24.168], [4.982, 0.709, 25.695], [1.592, 9.419, 21.976], [1.391, 0.277, 20.524], [1.466, 1.669, 22.004], [1.341, 5.357, 20.225], [8.608, 1.775, 21.836], [4.862, 9.502, 21.898], [10.363, 2.878, 21.623], [10.228, 5.641, 23.886], [1.476, 4.522, 24.172], [3.23, 0.386, 23.883], [3.229, 5.633, 23.877], [10.328, 1.515, 19.922], [10.23, 0.391, 23.875], [7.252, 1.56, 16.266], [8.423, 5.582, 20.391], [6.73, 7.109, 25.268], [1.478, 0.708, 25.696], [10.201, 6.81, 19.831], [5.152, 0.382, 20.247], [1.476, 3.15, 25.646], [5.121, 1.754, 21.667], [1.584, 10.213, 18.5], [4.975, 3.151, 25.65], [5.118, 5.481, 20.448], [3.228, 3.107, 23.69], [8.52, 9.524, 22.068], [6.857, 2.886, 21.604], [8.477, 5.961, 25.702], [10.028, 4.333, 20.354], [1.549, 4.308, 22.086], [6.788, 9.614, 20.236], [5.033, 1.617, 18.32], [10.229, 8.364, 23.689], [6.729, 8.362, 23.685], [6.704, 8.152, 21.595], [10.23, 7.111, 25.274], [4.979, 5.96, 25.691], [4.977, 6.965, 21.893], [10.23, 3.115, 23.688], [8.321, 4.348, 22.101], [3.23, 7.106, 25.265], [3.229, 8.359, 23.681], [10.231, 1.858, 25.27], [6.731, 0.39, 23.878], [6.73, 1.856, 25.273], [3.165, 2.802, 21.479], [6.857, 4.197, 20.034], [8.481, 0.708, 25.696], [1.479, 9.773, 24.167], [3.23, 1.856, 25.274], [10.238, 8.05, 21.611], [4.952, 4.254, 22.013], [8.479, 8.403, 25.641], [3.255, 7.932, 21.558], [4.979, 8.401, 25.639], [8.481, 3.15, 25.644], [4.979, 4.518, 24.171], [6.73, 5.637, 23.88], [8.48, 4.525, 24.173], [4.288, 3.645, 19.607], [7.012, 1.61, 19.916], [8.498, 7.038, 21.808], [1.482, 8.401, 25.64], [4.981, 9.772, 24.167], [3.27, 6.204, 20.132], [8.546, 0.27, 20.43], [1.482, 5.96, 25.697], [3.204, 1.088, 20.261], [6.724, 3.111, 23.692], [1.448, 6.94, 21.681], [2.062, 7.863, 17.963], [7.677, 9.486, 17.594], [2.749, 9.185, 18.229], [9.692, 3.631, 16.829], [4.442, 3.07, 18.182], [0.754, 4.892, 18.175], [8.33, 9.604, 16.144], [8.596, 5.089, 18.329], [8.756, 5.393, 12.376], [7.491, 2.975, 17.998], [5.531, 3.878, 17.487], [8.537, 10.558, 18.34], [6.664, 6.727, 20.106], [1.874, 3.363, 19.947], [1.029, 2.52, 17.894], [3.597, 9.73, 17.127], [10.216, 9.424, 20.14], [9.884, 5.054, 17.433], [6.214, 9.791, 17.499], [10.329, 8.223, 18.019], [0.988, 1.526, 13.581], [3.512, 9.082, 19.637], [4.981, 0.733, 16.156], [3.17, 2.905, 17.385]]}, "run_times": ["melt and quench of 2 cells with the learned potential PET-MAD, 64 runs (168 atoms): 2,026 to 5,715 s each on 4 vCPUs (AMD EPYC, Intel Xeon).", "r²SCAN relaxation in VASP, 127 runs (168 atoms): 1,042 to 12,945 s each on 16 vCPUs (AMD EPYC, Intel Xeon).", "HSE06 single point in VASP, 4 runs (168 atoms): 2,112 to 3,821 s each on 16 vCPUs (AMD EPYC)."]}